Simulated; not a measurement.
{"formula": "RbFe2AuBr8", "space_group": "P-1", "property": "relaxed structure and formation energy", "method": {"name": "r²SCAN+U+rVV10 (U = 2.5 eV on Fe)", "program": "our DFT code", "known_error": "On oxides and halides with a U in our tests, it missed measured formation enthalpies by 0.03 eV per atom and volumes by 2% on average. Its competing phases and elements may have used any of our builds. Put on one zero, their energies agreed within 0.13 meV per atom in nine of ten, but about one magnetic run in fifty ended in another state."}, "notes": ["A learned potential took the relaxation's first steps, and DFT finished it. No distortion of lower symmetry was looked for, except any that an order of spins or orbitals brings, so the crystal may be unstable against one.", "The values with spin–orbit coupling rest on a further run, with no atom moved and the spins started along c. All the others leave it out. In our tests on six compounds, our DFT code and VASP differed by 0.01 eV per atom on average in the coupling's effect on the formation energy.", "The hull is built from a list of measured and predicted phases of these elements, in the same method. Most of those were relaxed by a learned potential and then loosely by DFT, which in a few left the potential's cell as it was.", "The energies of the metals with a U, and of O₂, F₂ and Cl₂, each have a shift that is fitted to measured formation enthalpies.", "A label such as Br1 counts that element's sites, in the structure's order.", "The formation energy is relative to bcc Rb, Fe's fitted energy, fcc Au and solid Br₂.", "Our list of phases has no other structure of this formula, so none was compared.", "Its gap is called direct or indirect in the zone of the magnetic cell, which is twice as large as the crystal's primitive cell and folds its bands.", "In our tests on five chlorides and bromides, the gap in r²SCAN with a U was up to 1.5 eV too narrow.", "With spin–orbit coupling a gap in r²SCAN+U+rVV10 is usually too narrow, so it needn't be nearer the real one than the gap without.", "r²SCAN+U+rVV10 can choose the wrong magnetic order, or give one to a crystal that really has none."], "structure": {"cell": {"a": 6.753, "b": 6.793, "c": 9.849, "alpha": 76.37, "beta": 78.97, "gamma": 60.48}, "sites": [["Rb", "1a", 0, 0, 0], ["Fe", "2i", 0.3128, 0.2373, 0.2442], ["Au", "1h", 0.5, 0.5, 0.5], ["Br", "2i", 0.0192, 0.7974, 0.6841], ["Br", "2i", 0.2529, 0.5794, 0.3219], ["Br", "2i", 0.3399, 0.333, 0.9987], ["Br", "2i", 0.3605, 0.0922, 0.6807]], "relaxed_in": "r²SCAN+U+rVV10 (U = 2.5 eV on Fe)", "before_relaxation": {"source": "a calculated one from the Alexandria database", "space_group": "C2/m", "cell": {"a": 14.264, "b": 7.367, "c": 9.065, "beta": 113.54}, "sites": [["Rb", "2a", 0, 0, 0], ["Fe", "4i", 0.1902, 0, 0.6672], ["Au", "2d", 0, 0.5, 0.5], ["Br", "4i", 0.1759, 0, 0.4022], ["Br", "4i", 0.3622, 0, 0.8467], ["Br", "8j", 0.1056, 0.2544, 0.7267]]}}, "values": {"formation_energy_eV_per_atom": -0.758, "energy_above_hull_meV_per_atom": 89, "band_gap_eV": 1.54, "gap_is_direct": true, "least_direct_gap_eV": 1.54, "density_g_per_cm3": 4.51, "volume_Å3_per_atom": 31.71, "magnetic_order": "antiferromagnetic", "kind_of_order_is_decided_in_this_method": true, "net_moment_μB_per_formula_unit": 0.0, "formation_energy_with_spin_orbit_eV_per_atom": -0.748, "band_gap_with_spin_orbit_eV": 1.43, "dimensions_of_bonding": 3, "is_polar": false, "nearest_neighbours_Å": {"Fe–Br": 2.32, "Au–Br": 2.44, "Rb–Br": 3.64}, "neighbours": {"Rb": "12 Br at 3.64 to 3.95 Å [RbBr₁₂ cuboctahedron]", "Fe": "4 Br at 2.32 to 2.44 Å [FeBr₄ tetrahedron, angles 103 to 114°]", "Au": "6 Br (2 at 2.44, 2 at 3.30 and 2 at 3.37 Å, the nearest two 180° apart)", "Br1 and Br4": "1 Fe at 2.32 to 2.33 Å, 1 Au at 3.30 to 3.37 Å and 1 Rb at 3.64 to 3.72 Å", "Br2": "1 Au at 2.44 Å, 1 Fe at 2.44 Å (Au–Br–Fe 114°) and 1 Rb at 3.76 Å", "Br3": "1 Fe at 2.35 Å and 3 Rb (1 at 3.88, 1 at 3.93 and 1 at 3.95 Å)"}, "lowest_mixture_of_other_formulas": [{"formula": "FeBr2", "space_group": "P-3m1", "share_of_atoms": 0.5, "formation_energy_eV_per_atom": -0.838, "structure_is_from": "the Materials Project"}, {"formula": "RbAuBr4", "space_group": "P2_1/c", "share_of_atoms": 0.5, "formation_energy_eV_per_atom": -0.855, "structure_is_from": "the Materials Project"}], "energy_above_that_mixture_meV_per_atom": 89}, "notes_on_the_results": {"notes": ["The crystal's relaxation began in space group C2/m with 12 atoms in the primitive cell, and didn't keep that symmetry.", "Through its 4 Br, Fe shares corners with 3 Au. Through its 6 Br, Au shares corners with 6 Fe. That count leaves out Rb.", "Occupations of the d shells' natural orbitals, out of 1 for each spin, with U = 2.5 eV on Fe: Fe, majority 1.00 × 5 and minority 0.29, 0.27, 0.25, 0.13, 0.12."]}, "run_times": {"relaxation_and_ground_state": ["The learned potential PET-OMat, first guess at the structure, which DFT may not use (12 atoms): 9 s on 4 vCPUs (AMD EPYC).", "Our DFT code, r²SCAN+U+rVV10 single point, 8 runs (12 atoms): from 14 s (30 k-points, light settings) to 33 s (30 k-points, spin-polarised) on 4 vCPUs (Intel Xeon), summing to 2.9 min.", "Our DFT code, r²SCAN+U+rVV10 single point, 33 runs (spin-polarised): from 5 s (12 atoms, 48 k-points, light settings) to 91 s (24 atoms, 60 k-points) on 16 vCPUs, summing to 11 min.", "Our DFT code, r²SCAN+U+rVV10 search for the lowest filling of the orbitals (12 atoms, 9 k-points, spin-polarised, light settings): 40 s on 4 vCPUs (AMD EPYC).", "Our DFT code, r²SCAN+U+rVV10 relaxation, 11 runs (spin-polarised): from 9 s (12 atoms, 48 k-points, 2 steps) to 4.2 min (24 atoms, 24 k-points, 22 steps) on 16 vCPUs, summing to 12 min.", "Our DFT code, r²SCAN+U+rVV10 single point with band energies, 4 runs (24 atoms, spin-polarised): from 39 s (60 k-points, bands at 15 k-points) to 1.7 min (60 k-points, bands at 84 k-points) on 16 vCPUs (Intel Xeon), summing to 4.3 min.", "Our DFT code, r²SCAN+U+rVV10+SOC single point with band energies, 2 runs (24 atoms, 12 k-points): 55 s (with a search for the band edges over many further k-points) and 70 s (bands at 15 k-points) on 16 vCPUs (Intel Xeon).", "Together these used 8.0 vCPU-hours."]}}